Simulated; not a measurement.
{"formula": "Sc2RhZn16", "space_group": "R3m", "property": "orbital make-up of the electronic states", "method": {"name": "r²SCAN, with Löwdin's projections of the states", "program": "our DFT code", "known_error": "In our tests on 61 crystals, our DFT code and VASP agreed within 0.05 eV on a centre and 1 point on a share nine times in ten, but another choice of orbitals often changes a share by 10 to 60% of itself, and typically moves a centre by 0.1 eV, or by 0.3 for an early metal's d and 0.7 for a metal's p."}, "notes": ["Our DFT code projects the states on free atoms' orbitals, made orthogonal by Löwdin's method, and our own script averages over energy, so counts and shares are approximate.", "A shell's centre is the mean energy of the middle 80% of its filled states, over all its element's atoms, and its marks are the means around their 10% and 90% points. Its count includes its share of the bonds, so a formally empty shell has one too.", "In our tests against measurement (in arXiv:1505.05245 and arXiv:2007.11150), r²SCAN put the d states of Zn and Cd 1.6 to 3.2 eV too high.", "Energies are from the Fermi level, and states are counted down to −12 eV, or −17 for Sc 3d and Zn 3d. A shell may have gaps between its marks, so its centre is a mean and needn't be a level. Weight in a distant band can pull a mark far out, and the centre too.", "Densities of states are of both spins, and are converged to about 5%, except beside narrow peaks and in dips. Those at the Fermi level are averaged over about 0.1 eV, so beside a steep edge they take in its tail.", "The d shell of Sc is wide enough to take in part of the neighbours' states, so its weight in the filled states and at the Fermi level can be too high."], "caution": "Some of these results are doubtful; see the notes after them.", "structure": {"cell": {"a": 8.735, "c": 12.81}, "sites": [["Sc", "3a", 0, 0, 0], ["Sc", "3a", 0, 0, 0.3408], ["Rh", "3a", 0, 0, 0.5636], ["Zn", "3a", 0, 0, 0.7665], ["Zn", "9b", 0.1652, 0.8348, 0.1449], ["Zn", "9b", 0.1654, 0.8346, 0.496], ["Zn", "9b", 0.175, 0.825, 0.8463], ["Zn", "18c", 0.0398, 0.3724, 0.3279]], "relaxed_in": "r²SCAN", "starting_structure": "a calculated one from the Alexandria database"}, "values": {"filled_shells": {"Sc 3d": {"electrons_per_atom": 2.3, "centre_eV": -1.62, "lower_mark_eV": -5.6, "upper_mark_eV": -0.2}, "Rh 4d": {"electrons_per_atom": 8.8, "centre_eV": -2.3, "lower_mark_eV": -4.6, "upper_mark_eV": -1.0}, "Zn 3d": {"electrons_per_atom": 10.0, "centre_eV": -7.8, "lower_mark_eV": -8.6, "upper_mark_eV": -7.2}}, "states_at_the_fermi_level_per_eV_per_atom": 0.42, "mean_states_per_eV_per_atom_in_ranges_from_the_fermi_level": {"−1.5 to 0 eV": 0.38, "−0.3 to 0 eV": 0.37, "0 to 0.3 eV": 0.34, "0 to 1.5 eV": 0.29}, "shares_at_the_fermi_level_percent": {"Sc 3d": 36, "Rh 4d": 8, "Zn 3d": 2, "the rest": 54}, "states_at_the_fermi_level_per_eV_per_atom_of_its_element": {"Sc 3d": 1.43, "Rh 4d": 0.64, "Zn 3d": 0.01}}, "ground_state": {"method": "r²SCAN", "program": "our DFT code", "energy_above_hull_meV_per_atom": 33, "magnetic_order": "none"}, "notes_on_the_results": {"notes": ["Within 1.5 eV of the Fermi level the density of states, per eV and atom and averaged over about 0.1 eV, is highest (0.48) at −1.25 eV. Within 1.5 eV of the Fermi level it is lowest (0.23) at +1.00 eV.", "The rest of the states lies in shells that aren't named, such as most elements' outer s, or in no orbital, as between the atoms. At the Fermi level it is so large that the named shells are a poor description. Most metals' empty p shells aren't projected on, so their neighbours' counts and shares take in part of that weight."]}, "run_times": {"this_property": ["Our DFT code, r²SCAN single point with density of states (19 atoms, 6×6×6 k-mesh, 10×10×10 k-mesh for the density of states): 71 s on 16 vCPUs (Intel Xeon)."]}}